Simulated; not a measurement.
{"formula": "TaNb2Ge6", "space_group": "C222", "property": "optical response and colour of a metal", "method": {"name": "r²SCAN", "program": "dft", "known_error": "In our tests on 21 metals, its reflectance near 633 nm missed the measured one by 4 percentage points in the median, but by 19 to 28 in copper, TiN and AuAl₂, and in an earlier test by 38 in VN."}, "notes": ["The spectrum is that of independent particles, without local fields or spin–orbit coupling. The free electrons' damping isn't calculated, but taken as 0.1 eV. The transitions between bands are smeared by 0.1 eV, and their lifetimes, which would smooth peaks and dips, are left out.", "A reflectance is a flat surface's at normal incidence, and the colour is that of its mirror reflection in daylight. They and ε are means over polarisations. The film is free-standing and has that mean ε, and the sunlight is AM1.5G. The sphere is far smaller than the wavelength, and a value for a range is a mean over photon energy.", "The lowest plasmon is taken as the first energy at which ε₁ rises through zero with an ε₂ under 2, or under 5 if that zero is sharp. The strongest peak of energy loss can lie far higher. Over 8 eV ε₁ often grazes zero, so the plasmon can be many eV wide, and another zero could have counted. Its energy hasn't been tested against measurement."], "structure": {"cell": {"a": 4.975, "b": 8.614, "c": 6.769}, "sites": [["Ta", "2a", 0, 0, 0], ["Nb", "4k", 0.25, 0.25, 0.6678], ["Ge", "4g", 0, 0.3367, 0], ["Ge", "8l", 0.2449, 0.4178, 0.3334]], "relaxed_in": "r²SCAN", "starting_structure": "a calculated one from the Alexandria database"}, "values": {"unscreened_plasma_energy_of_free_electrons_eV": 3.54, "least_unscreened_plasma_energy_over_polarisations_eV": 3.35, "polarisation_of_plasmon_and_onset": "along c", "lowest_plasmon_eV": 19.48, "interband_onset_eV": null, "reflectance_percent": {"450 nm": 56, "550 nm": 58, "633 nm": 58, "650 nm": 57}, "permittivity_at_633_nm": {"ε1": 22, "ε2": 35}, "interband_ε2": {"0.5 eV": 37, "0.75 eV": 25, "1 eV": 29, "1.25 eV": 22, "1.5 eV": 19, "2 eV": 36, "3 eV": 26, "5 eV": 16}, "colour_CIELAB": {"L*": 81, "a*": 0, "b*": 1, "C*": 1}, "sunlight_absorbed_by_an_opaque_piece_percent": 45, "daylight_through_a_10_nm_film_percent": 12, "width_of_hyperbolic_range_eV": 0.0, "absorption_of_a_small_sphere_in_water_um2_per_um3": {"400 to 700 nm": 7.5, "700 to 1350 nm": 3.4}, "mean_interband_ε2_from_800_to_2500_nm": 25}, "ground_state": {"method": "r²SCAN", "program": "dft", "energy_above_hull_meV_per_atom": 8, "magnetic_order": "none"}, "notes_on_the_results": {"notes": ["The free electrons' plasma energy is 3.54 eV (3.4 along a, 3.5 along b and 3.8 along c). The plasmon is given for light polarised along c, where the crystal conducts best. That polarisation's ε₁ first rises through zero at 0.78 eV, but with an ε₂ of 25 that is too damped to count as a plasmon. The lowest zero that is sharp, or has little loss, is the plasmon at 19.48 eV.", "Up to 8 eV, the mean ε₂ of the transitions between bands has a local peak of 36 at 2.1 eV. For light polarised along c, the ε₂ of the transitions between bands is already over 1 at 0.3 eV, the lowest energy that is looked at, so no onset is given. A clear window, in which it stays under 1 just above the plasmon, is looked for only where the plasmon lies under 5 eV.", "At 633 nm, depending on the polarisation, it reflects 59% along a, 60% along b and 54% along c, a contrast of 6 points.", "Between 0.5 and 5 eV, a small sphere of it in water absorbs with its most prominent peak at 1.28 eV, where its cross-section for each volume is 4.0 μm² per μm³ and ε is 11 + 21i for the polarisation that absorbs most. By 5 eV that cross-section has risen further, to 32. The sphere's plasmon needs ε₁ near −3.5 and a small ε₂.", "From 4.27 eV to 5.67 eV, ε₁ is negative for one polarisation and positive for another, and that is the widest of several such stretches. But to count as hyperbolic it has to be larger in size than ε₂ in both, and no such range is 0.05 eV wide. Within that stretch it comes nearest at 5.12 eV, where ε is 2.4 + 14i along a, 1.5 + 14i along b and −7.1 + 21i along c."]}, "run_times": {"this_property": ["r²SCAN single point with independent-particle optics (9 atoms, 420 k-points, 210-point k-mesh for the optics, 121 bands, k·p interpolation between the k-points): 1.8 min on 4 vCPUs (AMD EPYC)."]}}